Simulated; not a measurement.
{"formula": "Rh3Sn", "space_group": "P6_3/mmc", "property": "electric field gradients and quadrupole couplings", "method": {"name": "r²SCAN", "program": "dft", "known_error": "In our tests on 74 crystals, 83 quadrupole couplings of various elements lay typically 10% from the measured ones, and within 25% four times in five, though small ones can be far off."}, "notes": ["The gradients are for atoms at rest. Vzz is the tensor's principal value of largest size.", "Spin–orbit coupling is left out, which can move the gradients at and beside Sn. In our tests it moved some heavy elements' by next to nothing, and Bi's in Bi₂Se₃ by over half."], "caution": "Some of these results are doubtful; see the notes after them.", "structure": {"cell": {"a": 5.593, "c": 4.463}, "sites": [["Rh", "6h", 0.8371, 0.6742, 0.25], ["Sn", "2c", "1/3", "2/3", 0.25]], "relaxed_in": "r²SCAN", "starting_structure": "a calculated one from the Materials Project"}, "values": {"sites": {"Rh": {"Vzz_1e21_V_per_m2": -2.89, "asymmetry": 0.28, "Vzz_axis": "at right angles to c"}, "Sn": {"Vzz_1e21_V_per_m2": -1.42, "asymmetry": 0.0}}}, "ground_state": {"method": "r²SCAN", "program": "dft", "energy_above_hull_meV_per_atom": 21, "magnetic_order": "none"}, "notes_on_the_results": {"notes": ["By Löwdin's projections, Rh's d orbitals hold 8.32 electrons, and dxy + dx²−y² − (dxz + dyz)/2 − dz² is −0.01, with z along the axis of Vzz. These counts move charge from anions to cations, so they compare only between sites with like neighbours, and to about 0.03 electron. A positive imbalance makes Vzz more positive, but uneven p orbitals, which aren't counted, often outweigh it.", "At Sn, a coarser mesh of k-points may change the gradient by up to a quarter, or by 0.04 × 10²¹ V/m² where it is small.", "The remaining notes are on the crystal's structure and ground state.", "The crystal lies 21 meV per atom above another structure of this formula, one from our own calculations in space group I4/mmm."]}, "run_times": {"this_property": ["r²SCAN single point with electric field gradients (8 atoms, 4,050 k-points): 17 s on 16 vCPUs (Intel Xeon).", "r²SCAN single point with electric field gradients (8 atoms, 2,016 k-points): 45 s on 4 vCPUs (Intel Xeon).", "r²SCAN single point (8 atoms, 891 k-points): 30 s on 4 vCPUs (Intel Xeon).", "Together these used 9.5 vCPU-minutes."]}}